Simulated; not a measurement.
{"formula": "La3CuSnSe7", "space_group": "P6_3", "property": "Raman spectrum", "method": {"name": "harmonic modes at Γ, from force constants by displacements in r²SCAN+rVV10, and Born charges and Raman tensors by perturbation theory in r²SCAN, with Placzek's formula for a powder's areas at 532 nm and 300 K, off resonance", "program": "The DFT code, with our own scripts for the modes, their symmetries and their areas", "known_error": "In our tests on 40 insulators, half of 110 measured Raman lines were met within 1.4%, and nine in ten within 7%; the line of largest area was the one that is measured strongest in 8 of 10 crystals (whose spectra we took from memory), and no efficiency was set against a measured one."}, "notes": ["Strongest means of largest area. Widths aren't calculated, and a narrow line may stand taller.", "Stability away from Γ wasn't calculated.", "The values leave out spin–orbit coupling.", "The remaining notes are on the crystal's structure and ground state.", "r²SCAN+rVV10 puts Cu's and Ag's filled d levels too high, so such a compound's gap is typically 0.6 to 1.1 eV too narrow, and can close."], "caution": "Some of these results are doubtful; see the notes after them.", "structure": {"cell": {"a": 10.719, "c": 6.313}, "sites": [["La", "6c", 0.1372, 0.3561, 0], ["Cu", "2a", 0, 0, 0.4624], ["Sn", "2b", "1/3", "2/3", 0.5804], ["Se", "2b", "1/3", "2/3", 0.1864], ["Se", "6c", 0.0858, 0.5701, 0.7451], ["Se", "6c", 0.099, 0.2532, 0.4751]], "relaxed_in": "r²SCAN+rVV10", "starting_structure": "a calculated one from the Materials Project"}, "values": {"lines_allowed_by_symmetry": 34, "strongest_line_cm-1": 199, "strongest_line_percent_of_area": 43, "strongest_line_efficiency_1e-9_per_cm_per_sr": 4800, "total_efficiency_1e-9_per_cm_per_sr": 11000, "lines": [{"frequency_cm-1": 39, "symmetry": "A", "area_percent_of_strongest": null, "kinetic_energy_and_motion": "La 60%, Se 35%"}, {"frequency_cm-1": 89, "symmetry": "E1", "area_percent_of_strongest": 15, "kinetic_energy_and_motion": "Se 68%, Cu 15%"}, {"frequency_cm-1": 107, "symmetry": "E1", "area_percent_of_strongest": 8, "kinetic_energy_and_motion": "Se 60%, La 30%"}, {"frequency_cm-1": 122, "symmetry": "E1", "area_percent_of_strongest": 23, "kinetic_energy_and_motion": "Se 81%, La 18%"}, {"frequency_cm-1": 131, "symmetry": "E1", "area_percent_of_strongest": 6, "kinetic_energy_and_motion": "Se 64%, La 35%"}, {"frequency_cm-1": 152, "symmetry": "E2", "area_percent_of_strongest": 7, "kinetic_energy_and_motion": "Se 83%"}, {"frequency_cm-1": 154, "symmetry": "A", "area_percent_of_strongest": 9, "kinetic_energy_and_motion": "La 72%, Se 26%"}, {"frequency_cm-1": 182, "symmetry": "E1", "area_percent_of_strongest": 9, "kinetic_energy_and_motion": "Se 88%"}, {"frequency_cm-1": 199, "symmetry": "A", "area_percent_of_strongest": 100, "kinetic_energy_and_motion": "Se 98%; stretches Sn–Se"}], "other_lines_cm-1": [60, 60, 62, 66, 70, 80, 82, 88, 93, 96, 112, 118, 122, 125, 131, 139], "optical_modes_by_where_symmetry_allows_them": {"Raman": "12E2", "Raman and infrared": "11A + 11E1", "neither Raman nor infrared": "12B"}, "mean_electronic_permittivity": 8.1}, "ground_state": {"method": "r²SCAN+rVV10", "program": "dft", "energy_above_hull_meV_per_atom": 0, "magnetic_order": "none"}, "notes_on_the_results": {"notes": ["Of the 34 lines, 9 are described in full, and 9 of the highest aren't listed at all. What is described has about 77% of the area, and takes in the 8 strongest above 50 cm⁻¹.", "Its lines under 50 cm⁻¹ aren't counted among the strongest, in the shares or in the efficiencies. They lie close to the laser's own line, and their areas go nearly as the inverse square of an unsure frequency. As calculated, and in percent of the strongest line above 50 cm⁻¹, the area is 3 at 39 cm⁻¹.", "With a least direct gap of only 1.60 eV in r²SCAN+rVV10, the Raman strengths are rough, and in our test a gap of 1.2 eV gave ZnO the wrong strongest line. They grow fast as a gap narrows, so any error in the gap shows in them, and a laser of 2.33 eV that is near the real gap, or above it, gives other strengths, by resonance.", "Polar modes are given at their transverse frequencies, with only the Raman area that is scattered near those. Their longitudinal and oblique waves scatter at other frequencies, up to 269 cm⁻¹, and are left out of the lines, the total and the shares."]}, "run_times": {"this_property": ["r²SCAN+rVV10 finite-difference Γ-point phonons with their ground state (24 atoms, 45 k-points): 29 min on 16 vCPUs (AMD EPYC).", "r²SCAN DFPT permittivity and Born charges with their ground state (24 atoms, 45 k-points, 288-point k-mesh for the field's response in a reduced basis): 27 min on 16 vCPUs (AMD EPYC).", "r²SCAN DFPT Raman tensors and χ⁽²⁾ with their ground state (24 atoms, 36 k-points, 288-point k-mesh for the field's response in a reduced basis): 82 min on 32 vCPUs (AMD EPYC).", "Together these used 58 vCPU-hours."]}}